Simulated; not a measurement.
{"formula": "CsTbCdSe3", "space_group": "Cmcm", "property": "lattice thermal conductivity", "of": {"temperature_K": 600}, "method": {"name": "the phonons' Boltzmann equation with three-phonon, four-phonon and isotope scattering, and wave-like tunnelling between branches, on forces from r²SCAN+rVV10", "program": "Our DFT code, phono3py 4.13 and FourPhonon 1.3, with our own scripts for the force constants", "known_error": "In our test of r²SCAN near 300 K on 7 crystals with such strongly damped phonons, it was typically a factor of 1.4 from the measured value, and mostly too low."}, "notes": ["The conductivity is a mean over directions, for the perfect lattice as it is at 0 K, whether or not that survives to this temperature.", "The force constants were fitted to the forces in 118 randomly displaced supercells, with Born charges found by perturbation theory in our DFT code with r²SCAN.", "The strongest bonds set the cubic forces' share, which says little of a loosely held atom.", "The carriers' medians are weighted by the heat that each mode carries, and that of the free path needn't be the product of the other two. These medians follow whichever modes still carry the heat, so more scattering can raise them.", "The carriers' speed along a direction is only its part that way, and the figures that name no direction are of the mean.", "Branches are counted from the lowest at each wavevector.", "The phonons' mesh has 750 wavevectors, and a listed mode's share of the heat is that of all its equivalent wavevectors together. The modes nearest Γ also stand for the longer waves that the mesh misses, so their shares, and those of the lowest frequencies, depend on the mesh. The four-phonon rates are sampled at random, so the lifetime and share of a mode that is scattered mostly that way can be far off.", "Tunnelling between branches is in the conductivity, and is left out of the shares of the heat and of the medians.", "The 4f levels of Tb, which scatter phonons and hold heat in a real crystal, are left out.", "An element's sites are numbered in the order in which the structure lists them.", "Wavevectors q are in the reciprocal axes of the conventional cell. After ≡ comes the shortest equivalent one.", "Our tests of these vibrations against measurement had no crystal with a partly filled 4f shell in the core.", "The remaining notes are on the crystal's structure and ground state.", "Tb is calculated as trivalent, with its 4f electrons held in the core, so their moment and levels are left out. Its PAW file is pslibrary's, regenerated with an added f projector that was set by agreement with VASP.", "The gap in r²SCAN+rVV10 is usually too narrow, but the 4f levels that are left out, above all Pr's and Tb's, can really lie inside a wide gap, and make the real one narrower still."], "caution": "Some of these results are doubtful; see the notes after them.", "structure": {"cell": {"a": 4.254, "b": 15.818, "c": 11.094}, "sites": [["Cs", "4c", 0, 0.257, 0.25], ["Tb", "4a", 0, 0, 0], ["Cd", "4c", 0, 0.5427, 0.25], ["Se", "4c", 0, 0.9405, 0.25], ["Se", "8f", 0, 0.3787, 0.5449]], "relaxed_in": "r²SCAN+rVV10", "starting_structure": "a measured one from the Crystallography Open Database"}, "values": {"conductivity_W_per_m_K": 0.64, "conductivity_by_axis_W_per_m_K": {"a": 0.92, "b": 0.31, "c": 0.7}, "isotopically_pure_conductivity_W_per_m_K": 0.64, "conductivity_in_100_nm_grains_W_per_m_K": 0.57, "conductivity_by_axis_within_one_100_nm_grain_W_per_m_K": {"a": 0.81, "b": 0.27, "c": 0.63}, "frequency_below_which_heat_is_carried_in_100_nm_grains_cm-1": {"50%": 41, "90%": 125}, "percent_of_heat_by_the_lowest_three_branches_in_100_nm_grains": 48, "lattice_thermal_diffusivity_mm2_per_s": 0.49, "isochoric_heat_capacity_MJ_per_m3_K": 1.32, "heat_carriers": {"median_free_path_nm": 5.4, "median_speed_km_per_s": 1.5, "median_lifetime_ps": 4.1, "percent_of_heat_capacity_that_carries_half_the_heat": 2.3}, "heat_carriers_along_the_best_direction": {"median_speed_km_per_s": 1.2, "median_lifetime_ps": 3.7, "percent_of_heat_capacity_that_carries_half_the_heat": 1.9}, "heat_carriers_along_the_worst_direction": {"median_speed_km_per_s": 0.84, "median_lifetime_ps": 6.1, "percent_of_heat_capacity_that_carries_half_the_heat": 0.51}, "frequency_below_which_heat_is_carried_cm-1": {"50%": 36, "90%": 120}, "percent_of_heat_by_frequency_cm-1": {"0 to 20": 22, "20 to 40": 32, "40 to 60": 20, "60 to 80": 8, "80 to 100": 6, "100 to 120": 2, "120 to 140": 3, "140 to 160": 2, "over 160": 4}, "percent_of_heat_by_branch": {"1": 13, "2": 19, "3": 22, "4": 7, "5": 5, "6": 3, "7 to 36": 32}, "modes_that_carry_the_most_heat": [{"branch": 3, "at": "q = (1/15, 0, 0)", "equivalent_wavevectors": 2, "frequency_cm-1": 17, "speed_km_per_s": 3.2, "lifetime_ps": 37, "percent_of_heat": 4.1}, {"branch": 2, "at": "q = (0, 0, 1/5)", "equivalent_wavevectors": 2, "frequency_cm-1": 12, "speed_km_per_s": 2.0, "lifetime_ps": 44, "percent_of_heat": 2.1}, {"branch": 3, "at": "q = (0, 0, 1/5)", "equivalent_wavevectors": 2, "frequency_cm-1": 22, "speed_km_per_s": 3.3, "lifetime_ps": 13, "percent_of_heat": 1.8}, {"branch": 2, "at": "q = (1/15, 0, 0)", "equivalent_wavevectors": 2, "frequency_cm-1": 10, "speed_km_per_s": 2.0, "lifetime_ps": 41, "percent_of_heat": 1.7}, {"branch": 3, "at": "q = (0, 1/5, 0)", "equivalent_wavevectors": 2, "frequency_cm-1": 10, "speed_km_per_s": 2.4, "lifetime_ps": 34, "percent_of_heat": 1.5}, {"branch": 2, "at": "q = (1/15, 0, 1/5)", "equivalent_wavevectors": 4, "frequency_cm-1": 17, "speed_km_per_s": 2.0, "lifetime_ps": 19, "percent_of_heat": 1.5}, {"branch": 3, "at": "q = (1/15, 1/5, 0)", "equivalent_wavevectors": 4, "frequency_cm-1": 20, "speed_km_per_s": 3.0, "lifetime_ps": 9.0, "percent_of_heat": 1.4}, {"branch": 2, "at": "q = (1/15, 1/5, 1/5)", "equivalent_wavevectors": 8, "frequency_cm-1": 19, "speed_km_per_s": 2.0, "lifetime_ps": 11, "percent_of_heat": 1.4}], "heat_capacity_weighted_anharmonic_linewidth_percent_of_frequency": 4.5, "that_linewidth_without_four_phonon_scattering_percent": 2.9, "cubic_forces_at_classical_thermal_displacements_percent_of_harmonic": 30, "four_phonon_percent_of_heat_carrying_phonons_scattering": 25, "tunnelling_percent_of_conductivity": 16}, "ground_state": {"method": "r²SCAN+rVV10", "program": "our DFT code", "energy_above_hull_meV_per_atom": 0, "magnetic_order_without_4f_moments": "none"}, "notes_on_the_results": {"notes": ["The conductivity would be 36% higher without four-phonon scattering, and 1% lower in the relaxation-time approximation.", "Our own correction for the longest sound waves, which phono3py's mesh samples poorly, gives 9% of the conductivity.", "The grains' walls are taken to scatter every phonon. The conductivity in grains includes 0.11 W/(m K) of tunnelling, which was calculated again with the walls' scattering added to the modes' widths. The values by axis within one grain include tunnelling.", "Tunnelling isn't calculated again for the mean values without four-phonon scattering and with one isotope of each element, but is held at 0.11 W/(m K).", "By the fitted force constants, the lowest optical mode at Γ is 37 cm⁻¹, with 38% of its kinetic energy on Cs, 33% on Tb and 27% on Se (20% on Se2); and the lowest mode of the waves that double the cell, at the zone-boundary point q = (1, 0, 0) ≡ (0, 1, 0), is 20 cm⁻¹, moving the atoms mostly along c, with 41% of its kinetic energy on Se (23% on Se2 and 18% on Se1), 37% on Tb and 21% on Cd. Under 40 cm⁻¹ the fit can be off by tens of cm⁻¹, and can hide a weak instability. A mode can be low because its atoms are heavy, so these shares needn't show which atom is held most loosely.", "At 600 K its phonons are strongly damped. Heat then also shifts their frequencies, which is left out, and can change the value by a third or more.", "A separate calculation of its harmonic spectrum, by frozen waves, found no imaginary mode at its own wavevectors."]}, "run_times": {"this_property": ["Drawing of randomly displaced supercells: 2 s on 4 vCPUs (AMD EPYC).", "Our DFT code, r²SCAN+rVV10 single point, 122 runs: from 11 s (48 atoms, 4 k-points) to 84 s (60 atoms, 12 k-points) on 16 vCPUs (AMD EPYC), summing to 52 min.", "Our DFT code, r²SCAN DFPT permittivity and Born charges with their ground state (12 atoms, 40 k-points, 80-point k-mesh for the field's response in a reduced basis): 1.9 min on 16 vCPUs (AMD EPYC).", "phono3py and FourPhonon, phonon Boltzmann transport with three-phonon scattering and randomly sampled four-phonon processes, after a fit of force constants to given forces (12 atoms, 750 three-phonon q-points): 6.2 min on 16 vCPUs (AMD EPYC).", "Together these used 16 vCPU-hours."]}}